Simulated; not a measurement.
{"formula": "Sc2Br2Cl", "space_group": "C2/m", "property": "orbital make-up of the electronic states", "method": {"name": "r²SCAN+rVV10, with Löwdin's projections of the states", "program": "our DFT code", "known_error": "In our tests on 61 crystals, our DFT code and VASP agreed within 0.05 eV on a centre and 1 point on a share nine times in ten, but another choice of orbitals often changes a share by 10 to 60% of itself, and typically moves a centre by 0.1 eV, or by 0.3 for an early metal's d and 0.7 for a metal's p."}, "notes": ["Our DFT code projects the states on free atoms' orbitals, made orthogonal by Löwdin's method, and our own script averages over energy, so counts and shares are approximate.", "A shell's centre is the mean energy of the middle 80% of its filled states, over all its element's atoms, and its marks are the means around their 10% and 90% points. Its count includes its share of the bonds, so a formally empty shell has one too.", "Energies are from the valence-band top, and states are counted down to −17 eV. A shell may have gaps between its marks, so its centre is a mean and needn't be a level. Weight in a distant band can pull a mark far out, and the centre too.", "The shares of the highest filled and the lowest empty state are means over any states that are degenerate with them. Those within 0.3 eV can differ, since a flatter band nearby can outweigh that state.", "The rest of the states lies in shells that aren't named, such as most elements' outer s, or in no orbital, as between the atoms. Most metals' empty p shells aren't projected on, so their neighbours' counts and shares take in part of that weight.", "The d shell of Sc is wide enough to take in part of the neighbours' states, so its weight in the filled states can be too high.", "These states are calculated without spin–orbit coupling, which would split Br 4p."], "caution": "The crystal's structure or ground state is in some doubt; see the notes after the results.", "structure": {"cell": {"a": 15.451, "b": 3.609, "c": 9.817, "beta": 102.91}, "sites": [["Sc", "4i", 0.0717, 0, 0.2361], ["Sc", "4i", 0.4118, 0, 0.0397], ["Br", "4i", 0.0968, 0, 0.7506], ["Br", "4i", 0.3637, 0, 0.5714], ["Cl", "4i", 0.1942, 0, 0.1066]], "relaxed_in": "r²SCAN+rVV10", "starting_structure": "a calculated one from the Open Quantum Materials Database"}, "values": {"filled_shells": {"Sc 3d": {"electrons_per_atom": 1.7, "centre_eV": -2.06, "lower_mark_eV": -6.0, "upper_mark_eV": -0.1}, "Br 4p": {"electrons_per_atom": 5.4, "centre_eV": -4.48, "lower_mark_eV": -5.8, "upper_mark_eV": -3.4}, "Cl 3p": {"electrons_per_atom": 5.4, "centre_eV": -5.96, "lower_mark_eV": -6.8, "upper_mark_eV": -4.8}}, "shares_within_0.3_eV_of_the_valence_band_top_percent": {"Sc 3d": 84, "Br 4p": 5, "Cl 3p": 1, "the rest": 10}, "shares_within_0.3_eV_of_the_conduction_band_bottom_percent": {"Sc 3d": 88, "Br 4p": 5, "Cl 3p": 2, "the rest": 5}, "shares_of_the_highest_filled_state_percent": {"Sc 3d": 86, "Br 4p": 8, "Cl 3p": 2, "the rest": 4}, "shares_of_the_lowest_empty_state_percent": {"Sc 3d": 84, "Br 4p": 6, "Cl 3p": 3, "the rest": 7}}, "ground_state": {"method": "r²SCAN+rVV10", "program": "our DFT code", "energy_above_hull_meV_per_atom": 2, "magnetic_order": "none"}, "notes_on_the_results": {"notes": ["The remaining notes are on the crystal's structure and ground state.", "At its size, the gap in r²SCAN+rVV10 is typically 20 to 40% too narrow, by our tests, and can be under half the real one."]}, "run_times": {"this_property": ["Our DFT code, r²SCAN+rVV10 single point with density of states (10 atoms, 192 k-points, 1,536-point k-mesh for the density of states): 65 s on 16 vCPUs (Intel Xeon)."]}}